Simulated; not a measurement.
{"formula": "LaPdSb3", "space_group": "Pbcm", "property": "plasma frequency and Fermi velocity", "method": {"name": "r²SCAN+rVV10", "program": "The DFT code and BoltzTraP2 26.3.1", "known_error": "In our tests on 28 metals, its plasma frequencies missed the measured ones by 13% in the median and were mostly too high, most of all in the magnets Fe and FeSn, at 1.7 and 2.6 times the measured."}, "notes": ["The sums over the Fermi surface are at 300 K, without spin–orbit coupling. The plasma frequency is Drude's, unscreened. All electrons are taken to have one mean free path λ, which isn't calculated. Correlations that make electrons heavier are left out."], "caution": "Some of these results are doubtful; see the notes after them.", "structure": {"cell": {"a": 13.048, "b": 6.363, "c": 12.541}, "sites": [["La", "4c", 0.1984, 0.25, 0], ["La", "4d", 0.1913, 0.7255, 0.25], ["Pd", "8e", 0.4, 0.5494, 0.6342], ["Sb", "4c", 0.4735, 0.25, 0], ["Sb", "4c", 0.7322, 0.25, 0], ["Sb", "4d", 0.2786, 0.2355, 0.25], ["Sb", "4d", 0.4372, 0.5783, 0.25], ["Sb", "8e", 0.0028, 0.5116, 0.622]], "relaxed_in": "r²SCAN+rVV10", "starting_structure": "a measured one from the Crystallography Open Database"}, "values": {"plasma_frequency_eV": 3.11, "rms_fermi_velocity_1e5_m_per_s": 6.73, "resistivity_times_mean_free_path_1e-16_ohm_m2": 38.1, "lowest_plasma_frequency_eV": 0.86, "highest_plasma_frequency_eV": 3.84, "resistivity_times_mean_free_path_along_best_axis_1e-16_ohm_m2": 24.6, "resistivity_times_mean_free_path_along_worst_axis_1e-16_ohm_m2": 281}, "ground_state": {"method": "r²SCAN+rVV10", "program": "dft", "energy_above_hull_meV_per_atom": 0, "magnetic_order": "none"}, "notes_on_the_results": {"notes": ["The plasma frequency is 3.84 eV along b, 3.68 along c and 0.86 along a, with a root mean square of 3.11. On their own k-mesh, these sums have 0.21 states per eV and atom at the Fermi level.", "The resistivity times λ is 24.6 × 10⁻¹⁶ Ω m² along b, 28.9 along c and 281 along a, with a harmonic mean of 38.1.", "A check of the slopes at some points suggests that the interpolation makes the plasma frequency about 5% too low."]}, "run_times": {"this_property": ["r²SCAN+rVV10 single point with band energies, 26 runs (40 atoms, 54 k-points): from 43 s (bands at 20 k-points) to 9.0 min (bands at 485 k-points) on 16 vCPUs (AMD EPYC), summing to 2.7 h.", "BoltzTraP2, band interpolation and Boltzmann transport, 6 runs (40 atoms, 14 bands): from 3 s (20 irreducible k-points) to 21 s (1,800 irreducible k-points) on 4 vCPUs, summing to 42 s.", "BoltzTraP2, band interpolation and Boltzmann transport (40 atoms, 14 bands, 4,851 irreducible k-points): 91 s on 32 vCPUs (AMD EPYC).", "Together these used 44 vCPU-hours."]}}